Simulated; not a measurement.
{"formula": "C13H18N2O6", "space_group": "P-1", "property": "refractive index and optical absorption", "method": {"name": "r²SCAN+rVV10 by independent particles, moved to HSE06's gap, without excitons, local fields, phonons or spin–orbit coupling", "program": "dft", "known_error": "In our tests on three crystals of molecules or rare-gas atoms the refractive index was 6 to 9% too high, partly because their relaxed cells are denser than the measured ones."}, "notes": ["Local fields, which are strong in a molecule or a molecular ion, would lower the index most along its bonds, and can halve the birefringence, though they hardly changed a carbonate's.", "The onsets rest on HSE06's gap, which is too narrow in such crystals, and leave out excitons, which lower a real edge and so take back much of that error, or reverse it. In our two tests, that gap lay 0.3 and 0.4 eV above the measured edge of absorption.", "Coordinates of k are in the reciprocal axes of the conventional cell.", "The remaining notes are on the crystal's structure and ground state.", "In a crystal of molecules, the gap in r²SCAN+rVV10 was typically 35 to 45% narrower than by G₀W₀ in our tests."], "structure": {"cell": {"a": 6.295, "b": 6.484, "c": 16.368, "alpha": 96.99, "beta": 98.12, "gamma": 91.09}, "sites": [["C", "2i", 0.0275, 0.4955, 0.1614], ["C", "2i", 0.0381, 0.1929, 0.9029], ["C", "2i", 0.135, 0.6521, 0.1185], ["C", "2i", 0.1644, 0.3242, 0.6321], ["C", "2i", 0.197, 0.5032, 0.5969], ["C", "2i", 0.25, 0.3055, 0.8953], ["C", "2i", 0.3413, 0.2203, 0.6678], ["C", "2i", 0.3368, 0.6166, 0.8265], ["C", "2i", 0.4053, 0.5822, 0.596], ["C", "2i", 0.4087, 0.7736, 0.9033], ["C", "2i", 0.4197, 0.5234, 0.369], ["C", "2i", 0.4438, 0.7679, 0.5572], ["C", "2i", 0.4502, 0.702, 0.3335], ["H", "2i", 0.0034, 0.262, 0.632], ["H", "2i", 0.0144, 0.0524, 0.8583], ["H", "2i", 0.0378, 0.1479, 0.9647], ["H", "2i", 0.0611, 0.5841, 0.5695], ["H", "2i", 0.0866, 0.182, 0.2644], ["H", "2i", 0.1646, 0.0023, 0.6978], ["H", "2i", 0.1756, 0.1151, 0.3514], ["H", "2i", 0.1879, 0.5696, 0.0629], ["H", "2i", 0.2781, 0.7228, 0.1582], ["H", "2i", 0.2632, 0.702, 0.7768], ["H", "2i", 0.2584, 0.465, 0.3708], ["H", "2i", 0.3342, 0.3774, 0.9556], ["H", "2i", 0.3168, 0.9702, 0.4925], ["H", "2i", 0.3026, 0.1827, 0.1359], ["H", "2i", 0.3601, 0.2038, 0.8653], ["H", "2i", 0.3159, 0.7865, 0.3069], ["H", "2i", 0.3506, 0.0157, 0.0463], ["H", "2i", 0.4738, 0.5388, 0.8042], ["O", "2i", 0.0765, 0.0725, 0.3003], ["O", "2i", 0.1176, 0.3527, 0.195], ["O", "2i", 0.2724, 0.8479, 0.5196], ["O", "2i", 0.2906, 0.8083, 0.9574], ["O", "2i", 0.3198, 0.0481, 0.7035], ["O", "2i", 0.3725, 0.1556, 0.4417], ["N", "2i", 0.1827, 0.4677, 0.8436], ["N", "2i", 0.4014, 0.1299, 0.0945]], "relaxed_in": "r²SCAN+rVV10", "starting_structure": "a measured one from the Crystallography Open Database"}, "values": {"refractive_index_at_long_wavelengths": 1.71, "electronic_permittivity": 2.94, "refractive_index_at_589_nm": 1.76, "refractive_index_at_589_nm_by_polarisation": {"at 35° from c": 1.55, "at 21° from a": 1.79, "at 33° from b": 1.91}, "birefringence_at_long_wavelengths": 0.309, "birefringence_at_589_nm": 0.368, "abbe_number": 21, "onset_of_direct_absorption_at_1_per_μm_eV": 4.06, "onset_above_band_gap_eV": 0.01, "onset_of_direct_absorption_at_10_per_μm_eV": 4.12, "direct_absorption_at_589_nm_per_μm": 0, "efficiency_of_an_ideal_solar_cell_0.5_μm_thick_by_direct_absorption_percent": 0.0}, "ground_state": {"method": "r²SCAN+rVV10", "program": "dft", "energy_above_hull_meV_per_atom": 129, "magnetic_order": "none"}, "notes_on_the_results": {"notes": ["Every transition is moved up by 0.76 eV, which makes the least direct gap 4.06 eV, as in HSE06. That is also its band gap, to within 0.02 eV.", "The transition across r²SCAN+rVV10's least direct gap, at a point near k = (0.17, 0.01, −0.51), is weak: its Kane energy 2|p|²/m is 0.14 eV, as a mean over polarisations. The first transition at that point whose mean Kane energy is 1 eV or more lies 0.09 eV higher. But absorption is strong just above that gap, so the transition across the least direct gap doesn't describe the edge.", "Some polarisation reaches 1 per μm at 4.06 eV, and each has done so by 4.75 eV. But they don't all reach it at once until 5.17 eV.", "Up to 11 eV, the mean ε₂, smoothed by 0.1 eV, has 6 peaks, of which the lowest in energy and the most prominent are 3.0 at 4.3 eV, 1.5 at 5.3 eV, 1.8 at 6.3 eV and 1.1 at 8.2 eV.", "The remaining notes are on the crystal's structure and ground state.", "Its volume ends 6% smaller than in the measured structure from which it began. The calculation leaves out thermal and zero-point expansion."]}, "run_times": {"this_property": ["HSE06 single point with band energies (78 atoms, 9 k-points, bands at 8 k-points): 37 s on 16 vCPUs (AMD EPYC).", "r²SCAN+rVV10 single point with independent-particle optics (78 atoms, 32 k-points, 16-point k-mesh for the optics, 287 bands, k·p interpolation between the k-points): 55 s on 16 vCPUs (AMD EPYC).", "r²SCAN+rVV10 single point with independent-particle optics (78 atoms, 32 k-points, 1 k-point for the optics, 104 empty bands): 40 s on 16 vCPUs (AMD EPYC).", "Together these used 35 vCPU-minutes."]}}